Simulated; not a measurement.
{"material": "amorphous SiO₂/largely crystalline HfO₂ with an oxide layer of 50% Dy and 50% La, at 3.6×10¹⁴ cations/cm²", "family": "thinner and thicker dipole layers between amorphous silica and largely crystalline hafnia", "design": {"dopant": "La", "codopant": "Dy", "share": 50, "cations": 4}, "added_cations_1e14_per_cm2": {"Dy": 1.81, "La": 1.81}, "method": "Learned potentials made this structure. NEP89 quenched the two films, and PET-MAD relaxed them, and then, with every mass set to 25 u, melted the middle of the stack at 5000 K, held it at 3200 K for 4.5 ps, cooled it to 1400 K in 9 ps and then to 100 K, and relaxed it. r²SCAN in our DFT code at 500 eV (PAW, Γ point, dipole correction) then relaxed it for up to 12 steps, towards 0.12 eV/Å. Atoms tagged 0 stayed where the potentials put them, and those tagged 2 moved as one body. The undoped stacks' and crystalline oxides' values were calculated beforehand in our DFT code, with the same PAW files. A threshold shift is the vacuum step of a blank, which is the same stack with a layer of HfO₂, less this stack's. The learned potential is poor for open 4f shells, so it melted Y in place of Dy, and only the DFT relaxation tells the two apart. There Dy is trivalent, with its 4f electrons held in the core, so their levels are left out of the gap. The blank's layer has as many cations as this one. What HSE06 adds to the blank is taken from a blank with eight. No cell was tested for whether bonds still join the silica to the hafnia.", "check_against_measurements": "At this dose the method failed its check. With La, Al and Y, mean shifts from the blank were 0.165 V off, where predicting no shift gives 0.166, though the three came out in the measured order. From the stack with no layer, which wasn't the check's zero, they were 0.05 V off. The measured values were interpolated or scaled from other doses, and the other elements and quantities are unchecked at this one. Measured with Dy alone, in other stacks: about −0.25 V from a 1 nm cap, of which an unknown share reached the interface (Van Elshocht et al., Journal of Vacuum Science and Technology B 27, 209, 2009). Measured with La alone, in other stacks: −55 mV for each 10¹⁴/cm² (Suarez-Segovia et al., IEEE Electron Device Letters), and −0.35 V from a cap of unknown dose (Sato et al., VLSI Symposium 2008).", "limits": "There is no silicon channel, gate metal or fixed charge, and the layer was put at the interface by hand. The potentials have no explicit long-range electrostatics. PET-MAD's energies favour large dipoles more than r²SCAN's do, so it probably exaggerates differences between layers. The slab's free faces can set its gap. The melt's height is fixed by an assumed volume for each oxide, which the added thickness mostly repeats.", "note": "This is one small glass. Its step scatters from glass to glass by 0.6 to 1.2 V, depending on the layer, so only the mean of many is a prediction. A state's shares are as our DFT code divides it among the atoms, and another division would give other shares.", "caution": "Some of these results are doubtful; see the notes after them.", "zero_of_the_shifts": "The blank only adds HfO₂ to HfO₂, which should shift nothing, yet its vacuum step lies 0.21 ± 0.05 V from that of the stack with no layer, for an unknown cause. So the zero of these shifts is unsure by about that much, and those from the blank were mostly more negative than the measured ones.", "threshold_shift_of_all_cells_V": {"mean": -0.312, "standard_error": 0.072, "cells": 128, "mean_from_the_stack_with_no_layer": -0.099}, "r2SCAN": {"vacuum_step_hafnia_less_silica_eV": -1.238, "slab_gap_eV": 4.165, "highest_filled_state_shares": {"Si": 0.03, "O": 0.94, "Hf": 0.02, "La": 0.01, "Dy": 0.01}, "lowest_empty_state_shares": {"Si": 0.01, "O": 0.38, "Hf": 0.52, "La": 0.09, "Dy": 0.01}, "threshold_shift_V": 0.057, "largest_force_left_eV_per_angstrom": 0.105, "dopants": {"Dy": {"effective_coordination_number": 4.48, "oxygen_bond_angstrom": 2.251, "share_of_its_oxygens_on_Si": 0.33, "share_of_its_oxygens_on_Hf": 0.78}, "La": {"effective_coordination_number": 5.97, "oxygen_bond_angstrom": 2.457, "share_of_its_oxygens_on_Si": 0.0, "share_of_its_oxygens_on_Hf": 1.0}}, "Si_O_Si_bridges": 43, "oxygens_on_one_Si": 10, "O_O_bonds": 0}, "structure_from_the_learned_potentials": {"cell_angstrom": [10.5, 10.5, 28.0], "elements": "Si Si O O O Si O Si Si O O Si O O Si O O O O O O Si O O Si Si Si Si O O O Si O O O O Si O Si O O O O O Si O O O Si O O Si O Si O O Si O O O Si O Si O O O O O Si O Si O O O O Hf O Hf O Hf O O Hf O Hf Hf O O Hf O O O Hf O Hf O Hf O O O Hf O Hf O Hf Hf O Hf O O O O O O O O O O O O Hf O O O O Hf Hf O O Hf O O O Hf Hf Hf O Hf O O Hf O O O O La Dy O La O O O Dy O", "tags": "0110110001000111101101101011110110011101111111001001001110100000110001002121111122221222211212122111112211122121112121212212121212222122211122111111111111", "positions_angstrom": [[5.265, 9.789, 6.268], [7.605, 5.738, 9.382], [1.381, 6.077, 13.818], [4.364, 3.748, 6.673], [8.64, 5.054, 10.441], [2.132, 3.036, 15.468], [2.082, 4.79, 7.324], [4.171, 7.804, 8.282], [0.012, 1.104, 6.995], [3.281, 9.871, 12.014], [4.382, 6.175, 8.001], [0.307, 8.926, 6.004], [2.952, 1.602, 7.478], [9.686, 1.941, 13.49], [9.513, 8.884, 11.326], [7.834, 3.682, 13.158], [6.216, 6.937, 13.133], [5.263, 8.869, 7.646], [9.763, 2.578, 10.824], [9.44, 0.013, 11.595], [6.665, 4.502, 8.794], [4.171, 8.622, 11.319], [1.782, 2.929, 9.234], [0.81, 10.486, 6.107], [10.114, 1.451, 11.966], [8.231, 9.89, 6.241], [1.462, 4.695, 12.928], [6.769, 7.617, 11.807], [2.891, 4.689, 12.206], [1.215, 1.159, 11.97], [0.596, 0.721, 8.494], [6.599, 2.827, 12.56], [6.686, 1.383, 17.773], [3.448, 6.298, 5.633], [4.139, 8.991, 5.342], [8.233, 8.279, 12.127], [2.715, 0.823, 11.514], [6.69, 2.738, 10.918], [2.056, 1.378, 8.812], [3.534, 7.445, 12.204], [9.389, 8.39, 9.795], [3.023, 7.766, 15.13], [6.802, 6.764, 10.38], [5.265, 3.718, 12.916], [9.978, 4.162, 10.427], [3.608, 2.089, 11.9], [1.498, 8.148, 5.213], [10.365, 4.466, 8.8], [8.843, 3.154, 14.315], [6.758, 9.815, 5.582], [2.825, 8.132, 7.423], [5.854, 3.424, 9.697], [8.307, 6.558, 8.093], [2.994, 7.885, 5.816], [3.872, 8.228, 9.79], [2.824, 0.557, 9.922], [4.047, 3.661, 11.857], [8.932, 0.849, 6.632], [0.35, 8.29, 12.018], [9.318, 9.075, 5.315], [3.603, 5.219, 6.893], [0.397, 2.699, 6.885], [4.455, 2.186, 7.28], [5.073, 0.924, 6.443], [4.56, 4.109, 10.392], [0.391, 4.676, 11.704], [5.297, 2.321, 8.679], [10.45, 8.149, 7.422], [1.056, 3.74, 7.994], [5.743, 8.875, 11.481], [9.045, 8.014, 8.252], [8.076, 9.159, 7.674], [2.073, 5.685, 22.727], [6.074, 8.558, 17.173], [9.068, 5.685, 22.724], [1.934, 7.964, 13.181], [7.521, 4.784, 16.982], [4.414, 8.105, 18.248], [1.431, 9.636, 14.145], [7.227, 9.96, 18.159], [9.062, 2.876, 22.783], [2.067, 0.434, 22.733], [0.319, 1.726, 22.361], [0.323, 0.473, 20.778], [7.954, 2.91, 17.684], [9.075, 9.564, 21.264], [9.073, 0.436, 22.735], [0.319, 3.199, 20.975], [3.82, 6.975, 22.36], [9.545, 4.489, 14.88], [5.731, 4.365, 19.102], [5.57, 8.125, 22.787], [6.85, 6.042, 18.632], [5.566, 0.434, 22.72], [1.913, 6.311, 16.019], [7.328, 0.468, 20.777], [2.071, 4.312, 21.256], [0.379, 5.3, 17.312], [2.192, 4.365, 19.103], [1.773, 1.7, 18.801], [3.958, 4.528, 18.083], [5.358, 9.925, 19.157], [9.066, 4.31, 21.258], [7.306, 5.721, 20.778], [0.515, 3.468, 18.327], [3.645, 0.918, 18.729], [9.612, 1.83, 18.101], [5.563, 4.315, 21.26], [2.073, 2.877, 22.784], [8.018, 7.399, 15.283], [2.07, 8.127, 22.786], [5.625, 7.307, 19.518], [1.902, 9.494, 19.205], [3.6, 9.996, 17.334], [7.325, 8.445, 20.975], [5.063, 6.191, 17.249], [5.566, 5.683, 22.738], [9.147, 9.6, 19.001], [3.808, 0.466, 20.772], [9.103, 4.09, 19.066], [5.571, 9.556, 21.256], [5.563, 2.875, 22.784], [2.626, 6.942, 17.8], [3.821, 8.441, 20.967], [8.083, 2.465, 15.622], [3.815, 1.726, 22.354], [2.881, 10.137, 15.458], [3.817, 3.189, 20.959], [4.195, 2.584, 17.848], [7.32, 6.974, 22.362], [0.323, 8.445, 20.965], [0.325, 5.722, 20.773], [7.313, 3.195, 20.965], [0.383, 0.236, 18.493], [0.323, 6.979, 22.356], [2.072, 9.563, 21.258], [3.825, 5.718, 20.776], [9.028, 5.98, 16.172], [0.79, 10.105, 16.673], [2.933, 4.42, 16.093], [7.316, 1.728, 22.356], [9.075, 8.125, 22.787], [0.928, 2.811, 16.489], [4.81, 9.803, 14.884], [8.628, 6.891, 18.102], [9.665, 9.321, 15.101], [5.757, 7.654, 15.088], [3.003, 1.664, 15.293], [0.342, 7.252, 18.781], [1.54, 3.49, 14.008], [0.18, 7.376, 15.997], [7.845, 10.161, 16.214], [6.251, 0.934, 15.334], [6.558, 1.419, 13.32]]}, "structure_after_r2SCAN": {"cell_angstrom": [10.5, 10.5, 28.0], "elements": "Si Si O O O Si O Si Si O O Si O O Si O O O O O O Si O O Si Si Si Si O O O Si O O O O Si O Si O O O O O Si O O O Si O O Si O Si O O Si O O O Si O Si O O O O O Si O Si O O O O Hf O Hf O Hf O O Hf O Hf Hf O O Hf O O O Hf O Hf O Hf O O O Hf O Hf O Hf Hf O Hf O O O O O O O O O O O O Hf O O O O Hf Hf O O Hf O O O Hf Hf Hf O Hf O O Hf O O O O La Dy O La O O O Dy O", "tags": "0110110001000111101101101011110110011101111111001001001110100000110001002121111122221222211212122111112211122121112121212212121212222122211122111111111111", "positions_angstrom": [[5.265, 9.789, 6.268], [7.611, 5.728, 9.36], [1.293, 5.924, 13.757], [4.364, 3.748, 6.673], [8.619, 5.017, 10.428], [2.112, 2.854, 15.307], [2.082, 4.79, 7.324], [4.171, 7.804, 8.282], [0.012, 1.104, 6.995], [3.374, 9.927, 11.989], [4.382, 6.175, 8.001], [0.307, 8.926, 6.004], [2.952, 1.602, 7.478], [9.666, 1.817, 13.408], [9.509, 8.802, 11.308], [7.82, 3.569, 13.072], [6.19, 6.802, 13.01], [5.263, 8.869, 7.646], [9.725, 2.504, 10.755], [9.473, -0.078, 11.555], [6.665, 4.502, 8.794], [4.201, 8.65, 11.319], [1.782, 2.927, 9.234], [0.81, 10.486, 6.107], [10.121, 1.379, 11.886], [8.231, 9.89, 6.241], [1.439, 4.567, 12.848], [6.771, 7.57, 11.761], [2.887, 4.714, 12.177], [1.221, 1.12, 11.882], [0.596, 0.721, 8.494], [6.551, 2.762, 12.503], [6.5, 1.226, 17.579], [3.448, 6.298, 5.633], [4.139, 8.991, 5.342], [8.23, 8.235, 12.138], [2.742, 0.826, 11.466], [6.659, 2.703, 10.871], [2.056, 1.378, 8.812], [3.554, 7.46, 12.186], [9.372, 8.36, 9.781], [2.861, 7.659, 15.064], [6.814, 6.783, 10.313], [5.253, 3.698, 12.88], [9.938, 4.098, 10.388], [3.583, 2.132, 11.823], [1.498, 8.148, 5.213], [10.365, 4.466, 8.8], [8.808, 3.005, 14.223], [6.758, 9.815, 5.582], [2.825, 8.132, 7.423], [5.843, 3.434, 9.679], [8.307, 6.558, 8.093], [2.994, 7.885, 5.816], [3.887, 8.248, 9.788], [2.851, 0.54, 9.88], [4.044, 3.69, 11.812], [8.932, 0.849, 6.632], [0.321, 8.12, 11.937], [9.318, 9.075, 5.315], [3.603, 5.219, 6.893], [0.397, 2.699, 6.885], [4.455, 2.186, 7.28], [5.073, 0.924, 6.443], [4.564, 4.156, 10.359], [0.383, 4.578, 11.634], [5.297, 2.321, 8.679], [10.45, 8.149, 7.422], [1.056, 3.74, 7.994], [5.781, 8.86, 11.479], [9.045, 8.014, 8.252], [8.076, 9.159, 7.674], [1.93, 5.464, 22.49], [6.022, 8.382, 17.03], [8.925, 5.464, 22.486], [1.891, 7.795, 13.108], [7.412, 4.623, 16.782], [4.293, 7.951, 18.05], [1.37, 9.508, 13.946], [7.124, 9.816, 17.962], [8.918, 2.654, 22.546], [1.924, 0.213, 22.496], [0.176, 1.505, 22.124], [0.18, 0.252, 20.54], [7.804, 2.75, 17.514], [8.932, 9.343, 21.026], [8.93, 0.215, 22.497], [0.176, 2.978, 20.737], [3.677, 6.753, 22.122], [9.533, 4.327, 14.774], [5.614, 4.201, 18.866], [5.427, 7.903, 22.549], [6.732, 5.891, 18.421], [5.423, 0.213, 22.482], [1.781, 6.12, 15.881], [7.185, 0.246, 20.54], [1.928, 4.091, 21.018], [0.286, 5.098, 17.116], [2.048, 4.142, 18.897], [1.697, 1.457, 18.612], [3.818, 4.477, 17.908], [5.25, 9.742, 18.951], [8.923, 4.089, 21.02], [7.163, 5.5, 20.54], [0.399, 3.266, 18.112], [3.616, 0.846, 18.518], [9.48, 1.641, 17.892], [5.42, 4.093, 21.022], [1.93, 2.656, 22.546], [7.937, 7.244, 15.131], [1.927, 7.906, 22.548], [5.446, 7.098, 19.322], [1.675, 9.154, 18.961], [3.478, 9.874, 17.189], [7.182, 8.224, 20.737], [5.001, 6.069, 16.985], [5.422, 5.461, 22.5], [9.033, 9.406, 18.77], [3.665, 0.244, 20.534], [8.969, 3.902, 18.849], [5.428, 9.335, 21.019], [5.42, 2.654, 22.546], [2.601, 6.616, 17.666], [3.678, 8.22, 20.729], [7.998, 2.313, 15.486], [3.672, 1.504, 22.116], [2.775, 9.971, 15.303], [3.674, 2.968, 20.721], [4.043, 2.525, 17.627], [7.176, 6.753, 22.124], [0.18, 8.224, 20.727], [0.182, 5.501, 20.535], [7.17, 2.974, 20.727], [0.276, 0.046, 18.267], [0.18, 6.757, 22.118], [1.929, 9.342, 21.02], [3.682, 5.497, 20.538], [8.932, 5.822, 16.02], [0.694, 9.962, 16.438], [2.848, 4.266, 15.905], [7.173, 1.507, 22.118], [8.932, 7.904, 22.549], [0.891, 2.59, 16.302], [4.72, 9.601, 14.762], [8.522, 6.702, 17.932], [9.537, 9.161, 14.903], [5.684, 7.463, 14.98], [3.016, 1.503, 15.124], [0.247, 7.086, 18.592], [1.533, 3.302, 13.84], [0.074, 7.23, 15.896], [7.718, 10.03, 16.011], [6.082, 0.785, 15.195], [6.452, 1.336, 13.213]]}, "notes_on_the_results": {"known_limit": "Where our DFT code holds a lanthanide's 4f shell in the core, it uses pslibrary's PAW files with an added f projector. That projector was set by agreement with VASP, so a repeat in VASP isn't wholly independent. "}, "run_times": ["melt and quench of 2 cells with the learned potential PET-MAD, 64 runs (154 atoms): 1,974 to 5,751 s each on 4 vCPUs (AMD EPYC, Intel Xeon).", "r²SCAN relaxation in our DFT code, 128 runs (154 atoms): 101 to 719 s each on 16 vCPUs (AMD EPYC, Intel Xeon).", "HSE06 single point in our DFT code, 4 runs (154 atoms): 476 to 935 s each on 16 vCPUs (AMD EPYC, Intel Xeon)."]}